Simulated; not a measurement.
{"formula": "MnPd2Au3", "space_group": "Fddd", "property": "orbital make-up of the electronic states", "method": {"name": "r²SCAN, with Löwdin's projections of the states", "program": "our DFT code", "known_error": "In our tests on 61 crystals, our DFT code and VASP agreed within 0.05 eV on a centre and 1 point on a share nine times in ten, but another choice of orbitals often changes a share by 10 to 60% of itself, and typically moves a centre by 0.1 eV, or by 0.3 for an early metal's d and 0.7 for a metal's p."}, "notes": ["Our DFT code projects the states on free atoms' orbitals, made orthogonal by Löwdin's method, and our own script averages over energy, so counts and shares are approximate.", "A shell's centre is the mean energy of the middle 80% of its filled states, over all its element's atoms, and its marks are the means around their 10% and 90% points. Its count includes its share of the bonds, so a formally empty shell has one too.", "Energies are from the Fermi level, and states are counted down to −12 eV. A shell may have gaps between its marks, so its centre is a mean and needn't be a level. Weight in a distant band can pull a mark far out, and the centre too.", "Densities of states are of both spins, and are converged to about 5%, except beside narrow peaks and in dips. Those at the Fermi level are averaged over about 0.1 eV, so beside a steep edge they take in its tail.", "These states are calculated without spin–orbit coupling, which would split Au 5d.", "The remaining notes are on the crystal's structure and ground state.", "r²SCAN can give a metal moments that are too large, or that the real one lacks, and can choose the wrong order."], "caution": "Some of these results are doubtful; see the notes after them.", "values": {"filled_shells": {"Mn 3d": {"electrons_per_atom": 5.4, "centre_eV": -3.47, "lower_mark_eV": -5.3, "upper_mark_eV": -1.8}, "Pd 4d": {"electrons_per_atom": 9.5, "centre_eV": -2.43, "lower_mark_eV": -5.0, "upper_mark_eV": -1.1}, "Au 5d": {"electrons_per_atom": 9.7, "centre_eV": -4.51, "lower_mark_eV": -6.2, "upper_mark_eV": -2.1}}, "states_at_the_fermi_level_per_eV_per_atom": 0.32, "mean_states_per_eV_per_atom_in_ranges_from_the_fermi_level": {"−1.5 to 0 eV": 0.9, "−0.3 to 0 eV": 0.34, "0 to 0.3 eV": 0.3, "0 to 1.5 eV": 0.37}, "shares_at_the_fermi_level_percent": {"Pd 4d": 24, "Au 5d": 15, "Mn 3d": 9, "the rest": 52}, "states_at_the_fermi_level_per_eV_per_atom_of_its_element": {"Mn 3d": 0.18, "Pd 4d": 0.23, "Au 5d": 0.098}}, "structure": {"origin_choice": 2, "cell": {"a": 5.679, "b": 8.03, "c": 17.104}, "sites": [["Mn", "8a", 0.125, 0.125, 0.125], ["Pd", "16g", 0.125, 0.125, 0.2924], ["Au", "8b", 0.125, 0.125, 0.625], ["Au", "16g", 0.125, 0.125, 0.4575]], "relaxed_in": "r²SCAN", "starting_structure": "a calculated one from the Alexandria database"}, "ground_state": {"method": "r²SCAN", "program": "our DFT code", "energy_above_hull_meV_per_atom": 48, "magnetic_order": "antiferromagnetic"}, "notes_on_the_results": {"notes": ["Within 1.5 eV of the Fermi level the density of states, per eV and atom and averaged over about 0.1 eV, is highest (1.92) at −1.25 eV. Within 1.5 eV of the Fermi level it is lowest (0.30) at +0.20 eV.", "The rest of the states lies in shells that aren't named, such as most elements' outer s, or in no orbital, as between the atoms. At the Fermi level it is so large that the named shells are a poor description. Most metals' empty p shells aren't projected on, so their neighbours' counts and shares take in part of that weight."]}, "run_times": {"this_property": ["Our DFT code, r²SCAN single point with density of states (24 atoms, 140 k-points, 768-point k-mesh for the density of states, spin-polarised): 6.2 min on 16 vCPUs (AMD EPYC)."]}}